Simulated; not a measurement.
{"formula": "VS2", "space_group": "P-3m1", "property": "core-level shift in X-ray photoemission", "of": {"line": "S 2p", "reference": "2H-TaS₂, in space group 194"}, "method": {"name": "r²SCAN without spin–orbit coupling, with a core electron lifted to the Fermi level on one atom in a supercell of 54 atoms, and the valence electrons relaxed (ΔSCF). Our own script subtracts the reference crystal's result", "program": "VASP 6.6.1", "known_error": "Our only tests on magnets were ten lines of Fe, Co, Ni, NiO, Co₃Sn₂S₂, CuBi₂O₄ and VN (to which r²SCAN gives moments), of which divalent Cu's lay 1.5 eV below the measured one, and the others from 0.7 below to 0.4 above, while in ionic oxides without moments most lines were about 1 eV too high."}, "notes": ["A positive shift is a higher binding energy than the reference's. The initial-state part is from the level's depth in the ground state, and the screening part is positive where the hole is screened less well than in the reference. Satellites, vibrations and surfaces are left out.", "The level's depth is from the crystal's own cell, and the screening part from two runs of the supercell with the same settings, with the hole and without. There the hole's atom is a species of its own, and the others may have softer PAW files.", "The reference was calculated at its measured structure.", "The remaining notes are on the crystal's structure and ground state.", "A real form can lie above another if it is made at high pressure or temperature. DFT can also misrank two forms, as r²SCAN puts rutile above anatase, and hcp Co above bcc.", "r²SCAN+rVV10 can give a metal moments that are too large, or that the real one lacks, and can choose the wrong order."], "caution": "The crystal's structure or ground state is in some doubt; see the notes after the results.", "values": {"binding_energy_from_the_fermi_level_eV": 160.89, "binding_energy_shift_eV": 0.08, "initial_state_part_eV": 0.41, "screening_part_eV": -0.34, "counted_from": "the Fermi level", "reference_counted_from": "the Fermi level"}, "structure": {"cell": {"a": 3.257, "c": 5.747}, "sites": [["V", "1a", 0, 0, 0], ["S", "2d", "1/3", "2/3", 0.2472]], "relaxed_in": "r²SCAN+rVV10", "starting_structure": "a calculated one from the Materials Project"}, "ground_state": {"method": "r²SCAN+rVV10", "program": "our DFT code", "energy_above_hull_meV_per_atom": 27, "magnetic_order": "ferromagnetic", "kind_of_order_is_decided_in_this_method": false}, "notes_on_the_results": {"notes": ["The spins were started in the crystal's ferromagnetic order. The reference, 2H-TaS₂, is calculated with no moments allowed, so any shift includes what the moments themselves do.", "The remaining notes are on the crystal's structure and ground state.", "Another structure of this formula, one from the Materials Project in space group P6_3/mmc, lies 13 meV per atom below the crystal.", "The magnetic order is undecided, since the lowest states are too close to rank with confidence.", "The V ions lie on a symmetry axis and, by a rough count from the net moment, may have their d level partly filled, and no run started from a Jahn–Teller distortion that alternates from ion to ion. So r²SCAN+rVV10 could have missed a gap that needs such a distortion, or an order of the orbitals or charges.", "The ground state's bands, in r²SCAN+rVV10, touch or overlap only slightly, and that functional can close a real gap."]}, "run_times": {"this_property": ["VASP, r²SCAN ground state with its core levels, 2 runs: 26 s (6 atoms, 900 k-points) and 92 s (3 atoms, 4,356 k-points, spin-polarised) on 16 vCPUs (Intel Xeon).", "VASP, r²SCAN ΔSCF core-level binding energy from a ground state and a core-hole run, 2 runs (54 atoms): 13 min (48 k-points) and 28 min (36 k-points, spin-polarised) on 16 vCPUs.", "Together these used 12 vCPU-hours.", "Its runs, timed or not, include those on its reference."]}}